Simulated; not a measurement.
{"formula": "NaLaZr2O6", "space_group": "Imm2", "property": "spin–orbit splittings at the band edges", "method": {"name": "r²SCAN with spin–orbit coupling", "program": "dft", "known_error": "In our tests on 11 semiconductors with no atom heavier than tellurium, r²SCAN's split-off energies were typically 5% under the measured ones (in Carrier and Wei, arXiv:cond-mat/0403409), while its gaps are usually too narrow, and its spin splittings have had only one test against measurement (Sakano et al., arXiv:1205.3005)."}, "notes": ["The bands, and so the gap, were made self-consistent with spin–orbit coupling, with no atom moved.", "Coordinates of k are in the reciprocal axes of the conventional cell.", "The remaining notes are on the crystal's structure and ground state.", "The gap in r²SCAN is typically 20 to 30% too narrow, by our tests."], "caution": "Some of these results are doubtful; see the notes after them.", "structure": {"cell": {"a": 5.807, "b": 8.095, "c": 5.753}, "sites": [["Na", "2a", 0, 0, 0], ["La", "2b", 0, 0.5, 0.0331], ["Zr", "4d", 0, 0.2478, 0.5155], ["O", "2a", 0, 0, 0.4211], ["O", "2b", 0, 0.5, 0.6232], ["O", "8e", 0.2421, 0.3055, 0.2561]], "relaxed_in": "r²SCAN", "starting_structure": "a calculated one from the Materials Project"}, "values": {"r²SCAN_gap_without_the_coupling_eV": 4.29, "r²SCAN_gap_with_the_coupling_eV": 4.28, "valence_top_at": "zone-boundary point k = (0, 1, 0)", "conduction_bottom_at": "near k = (0, 0.08, 0)", "valence_spin_splitting_meV": 0, "valence_spin_splitting_coefficient_α_eV_Å": "under 0.05", "conduction_spin_splitting_meV": 6, "conduction_spin_splitting_coefficient_α_eV_Å": 0.1}, "ground_state": {"method": "r²SCAN", "program": "dft", "energy_above_hull_meV_per_atom": 42, "magnetic_order": "none"}, "notes_on_the_results": {"notes": ["Without the coupling, the conduction edge at Γ has three levels within 185 meV. With it, the second pair of levels there lies 139 meV higher than the first, and the third 209 meV higher. The closest fit to one threefold level has a split-off energy of 76 meV, with the reverse of the coupling's sign in p orbitals. That doesn't count as a value, since they may be unrelated f levels of La.", "Without the coupling, the valence edge isn't a threefold level that lies clear of the other bands, so it gets no split-off energy.", "Spins at the valence edge: the band's two branches lie within 1 meV of each other. Near the zone-boundary point k = (0, 1, 0) they have no splitting that is linear in k, or one with a coefficient under 0.05 eV Å. The fit gives about 0.040, which is too small to be resolved here.", "Spins at the conduction edge: the band's two branches lie 5.9 meV apart. The edge lies 0.065 Å⁻¹ from Γ, where time reversal makes them meet, and 1.6 meV lower than the band there. Near Γ they part by 2αk, with a linear coefficient α of 0.10 eV Å along [1 0 0], under 0.05 along [0 1 0], and next to nothing at right angles to both. The edge was found in a direction in which α is under 0.05 eV Å. The spins turn the opposite way to k as k goes round the point, in Dresselhaus's pattern. Their component along any one axis makes up at most 78% of their squared length, with each direction of k weighted by its splitting squared. Rashba's pattern makes up 9% of the spins' squared length, with the same weights."]}, "run_times": {"this_property": ["r²SCAN+SOC single point with band energies (10 atoms, 4×4×4 k-mesh, with a search for the band edges over many further k-points): 14 s on 16 vCPUs (Intel Xeon)."]}}